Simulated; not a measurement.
{"formula": "MgNiTi(PO4)3", "space_group": "R3c", "property": "electric field gradients and quadrupole couplings", "method": {"name": "r²SCAN+U (U = 2.4 eV on Ni and 1.4 eV on Ti)", "program": "our DFT code", "known_error": "In our tests on 74 crystals, none a known magnet or with a U, 83 quadrupole couplings lay typically 10% from the measured ones, but small ones can be far off, and in four salts with nearly degenerate d orbitals Fe's Mössbauer splittings were mostly 1.6 to 3 times too large."}, "notes": ["The gradients are for atoms at rest. Vzz is the tensor's principal value of largest size. A coupling is the size of eQVzz/h, for the isotope's tabulated quadrupole moment Q (Stone, IAEA, INDC(NDS)-0833, 2021). A site's number counts its element's sites in the structure's order.", "The gradient at Ni is less sure than the known error says. In our repeats of gradients over 0.3 × 10²¹ V/m² that passed our other checks, our DFT code's and VASP's sizes differed by over a quarter at 17 of 48 sites of Ni and 12 of 44 of Ir, against 4% of all others.", "The gradients are those of the magnetic state, whose order, uneven filling of the orbitals or slight distortion can give a site a gradient or an asymmetry that the structure's symmetry forbids. Where it makes a site's atoms differ, the largest is given. An NQR line leaves out the hyperfine field of that order, which would split it.", "The remaining notes are on the crystal's structure and ground state.", "r²SCAN+U can choose the wrong magnetic order, or give one to a crystal that really has none."], "caution": "Some of these results are doubtful; see the notes after them.", "structure": {"cell": {"a": 8.511, "c": 20.369}, "sites": [["Mg", "6a", 0, 0, -0.0004], ["Ni", "6a", 0, 0, 0.1382], ["Ti", "6a", 0, 0, 0.3536], ["P", "18b", 0.0012, 0.2946, 0.2457], ["O", "18b", 0.002, 0.1999, 0.1833], ["O", "18b", 0.006, 0.1921, 0.3073], ["O", "18b", 0.0216, 0.1844, 0.922], ["O", "18b", 0.1679, 0.4852, 0.2388]], "relaxed_in": "r²SCAN+U (U = 2.4 eV on Ni and 1.4 eV on Ti)", "starting_structure": "a calculated one from the Materials Project"}, "values": {"sites": {"Mg": {"Vzz_1e21_V_per_m2": -1.02, "asymmetry": 0.0, "isotope": "25Mg", "quadrupole_coupling_size_MHz": 4.93, "highest_NQR_line_MHz": 1.48}, "Ni": {"Vzz_1e21_V_per_m2": 0.64, "asymmetry": 0.0, "isotope": "61Ni", "quadrupole_coupling_size_MHz": 2.51, "highest_NQR_line_MHz": 1.25}, "Ti": {"Vzz_1e21_V_per_m2": 0.27, "asymmetry": 0.0, "Vzz_axis": "along c", "isotope": "49Ti", "quadrupole_coupling_size_MHz": 1.59, "highest_NQR_line_MHz": 0.34}, "P": {"Vzz_1e21_V_per_m2": 1.87, "asymmetry": 0.63}, "O1": {"Vzz_1e21_V_per_m2": 10.7, "asymmetry": 0.47, "isotope": "17O", "quadrupole_coupling_size_MHz": 6.63, "highest_NQR_line_MHz": 1.91}, "O2": {"Vzz_1e21_V_per_m2": 9.61, "asymmetry": 0.07, "isotope": "17O", "quadrupole_coupling_size_MHz": 5.95, "highest_NQR_line_MHz": 1.78}, "O3": {"Vzz_1e21_V_per_m2": 9.52, "asymmetry": 0.58, "isotope": "17O", "quadrupole_coupling_size_MHz": 5.89, "highest_NQR_line_MHz": 1.67}, "O4": {"Vzz_1e21_V_per_m2": -9.72, "asymmetry": 0.95, "isotope": "17O", "quadrupole_coupling_size_MHz": 6.02, "highest_NQR_line_MHz": 1.6}}}, "ground_state": {"method": "r²SCAN+U", "program": "our DFT code", "energy_above_hull_meV_per_atom": 67, "magnetic_order": "ferromagnetic"}, "notes_on_the_results": {"notes": ["At Mg, Ni, P, O1, O2, O3 and O4, a coarser mesh of k-points may change the gradient by up to a quarter, or by 0.04 × 10²¹ V/m² where it is small.", "Where the asymmetry is near 1, Vzz's sign and axis say little.", "The remaining notes are on the crystal's structure and ground state.", "The gap depends on the magnetic order: on the k-points of the final runs in r²SCAN+U, an order with opposed spins at +18.0 meV per Ni has a gap of about 0.3 eV, where the given order has none.", "The electrons with a U may settle in several states, and this is the lowest that a search found in this cell.", "The crystal comes out as a metal with its U, which suits insulators: a U favours moments, and an order of charges or orbitals that would open a gap can be missed."]}, "run_times": {"this_property": ["Our DFT code, r²SCAN+U single point with electric field gradients, 2 runs (36 atoms, spin-polarised): 91 s (5×5×5 k-mesh) and 2.3 min (6×6×6 k-mesh) on 16 vCPUs (AMD EPYC)."]}}